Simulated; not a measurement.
{"formula": "K4MnNp3Te8", "space_group": "R-3m", "property": "magnetic ground state among collinear orders", "method": {"name": "r²SCAN+rVV10", "program": "dft", "known_error": "On compounds of Ce, Yb and the actinides in our tests, it told rightly whether a magnet has a net moment or is an antiferromagnet in 29 of 41, and gave moments to 30 of 43 that have no magnetic order."}, "notes": ["The moments are spins alone, and a site's is that within a sphere whose radius is about 0.4 of its atom's shortest bond.", "A label such as Te1 counts that element's sites, in the structure's order.", "The values with spin–orbit coupling rest on a further run, with no atom moved and the spins started along c. All the others leave it out. A small change in an actinide's spin doesn't show that the coupling matters little.", "The polarisation is averaged over about 0.1 eV.", "A partly filled 5f shell has several states in r²SCAN, and a calculation can end in one that is up to 0.1 eV per atom above the lowest, with another gap and another ranking of the magnetic orders. In our tests, r²SCAN's volumes for metals with moments on uranium, plutonium or americium ran from 6% too small to 15% too large.", "The moments on neptunium are the spins alone, without the orbital moment, which opposes the spin and is usually as large or larger. The real moments on neptunium, and their order, may be quite different, and in many such metals they vanish.", "r²SCAN+rVV10 can give a metal moments that are too large, or that the real one lacks, and can choose the wrong order."], "caution": "Some of these results are doubtful; see the notes after them.", "structure": {"cell": {"a": 8.984, "c": 24.213}, "sites": [["K", "3a", 0, 0, 0], ["K", "9e", 0.5, 0, 0], ["Mn", "3b", 0, 0, 0.5], ["Np", "9d", 0.5, 0, 0.5], ["Te", "6c", 0, 0, 0.239], ["Te", "18h", 0.1608, 0.8392, 0.569]], "relaxed_in": "r²SCAN+rVV10", "starting_structure": "a calculated one from the Alexandria database"}, "values": {"magnetic_order": "ferromagnetic", "kind_of_order_is_decided_in_this_method": false, "net_moment_μB_per_formula_unit": 16.0, "magnetisation_T": 0.33, "site_moments_μB": {"Mn": 4.56, "Np": 3.71, "Te1": -0.1, "Te2": -0.06}, "spin_polarisation_at_fermi_level_percent": 100, "whole_band_gap_of_the_insulating_spin_eV": 2.08, "with_spin_orbit": {"sizes_of_spin_moments_μB": {"Mn": 4.55, "Np": 3.54}, "net_spin_moment_μB_per_formula_unit": 15.65}, "without_it_on_the_same_k_points": {"sizes_of_spin_moments_μB": {"Mn": 4.56, "Np": 3.71}, "net_spin_moment_μB_per_formula_unit": 16.0}, "list_of_orders": [{"order": "spins opposed in none of the Mn–Np pairs at 4.49 Å and half at 8.48 Å", "energy_meV_per_magnetic_atom": -0.9}, {"order": "spins opposed in none of the Mn–Np pairs at 4.49 Å and all at 8.48 Å", "energy_meV_per_magnetic_atom": -0.1}, {"order": "parallel spins", "energy_meV_per_magnetic_atom": 0}, {"order": "spins opposed in all of the Mn–Np pairs at 4.49 Å and none at 8.48 Å", "energy_meV_per_magnetic_atom": 9.3}, {"order": "Mn opposed to Np (spins opposed in all of the Mn–Np pairs at 4.49 Å and all at 8.48 Å)", "energy_meV_per_magnetic_atom": 9.7}]}, "ground_state": {"method": "r²SCAN+rVV10", "program": "dft", "energy_above_hull_meV_per_atom": 0}, "notes_on_the_results": {"notes": ["By their coarse meshes of k-points, the list's energies can be several meV off.", "The magnetic order is undecided, since the lowest states are too close to rank with confidence. One of them has opposed spins and no net moment, and the values are for another.", "This is the lowest state found from eight collinear starts. The list's distances and energies, per Mn or Np atom, are from rougher runs with fewer k-points, on the structure relaxed from parallel spins. With the full k-points, and relaxed only where that promised a gain, the best other state lies within 0.1 meV per Mn or Np atom of it. The list leaves out further states, from +46 up.", "The ground state's Fermi level lies about 0.5 eV below a gap of about 0.5 eV, with 1 hole between them for every 16 atoms. It is a half-metal, with its gap in the minority spin. DFT can miss strong correlation in the 5f bands of neptunium, so the real states at the Fermi level may be quite different.", "Spin–orbit coupling takes the ground state's density of states at the Fermi level from 0.15 to 0.23 per eV per atom."]}}